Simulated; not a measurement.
{"formula": "K2AsH", "space_group": "Cmcm", "property": "relaxed structure and formation energy", "method": {"name": "r²SCAN+rVV10", "program": "dft"}, "notes": ["A learned potential took the relaxation's first steps, and DFT finished it. No distortion of lower symmetry was looked for, except any that an order of spins or orbitals brings, so the crystal may be unstable against one.", "The hull is built from a list of measured and predicted phases of these elements, in the same method. Most of those were relaxed by a learned potential and then loosely by DFT, which in a few left the potential's cell as it was.", "The formation energy leaves out zero-point energy, which matters with so much hydrogen.", "The formation energy is relative to bcc K, grey As and H₂ molecules.", "Our list of phases has no other structure of this formula, so none was compared.", "The gap in r²SCAN+rVV10 is typically 20 to 30% too narrow, by our tests."], "structure": {"cell": {"a": 8.081, "b": 7.527, "c": 8.075}, "sites": [["K", "8e", 0.2485, 0, 0], ["As", "4c", 0, 0.255, 0.25], ["H", "4c", 0, 0.0501, 0.25]], "relaxed_in": "r²SCAN+rVV10", "before_relaxation": {"source": "a calculated one from the Alexandria database", "space_group": "Cmcm", "cell": {"a": 8.189, "b": 7.6, "c": 8.186}, "sites": [["K", "8e", 0.248, 0, 0], ["As", "4c", 0, 0.257, 0.25], ["H", "4c", 0, 0.051, 0.25]]}}, "values": {"formation_energy_eV_per_atom": -0.481, "energy_above_hull_meV_per_atom": 0, "cohesive_energy_eV_per_atom": 2.29, "band_gap_eV": 1.43, "gap_is_direct": true, "least_direct_gap_eV": 1.43, "density_g_per_cm3": 2.08, "volume_Å3_per_atom": 30.7, "magnetic_order": "none", "dimensions_of_bonding": 3, "is_polar": false, "nearest_neighbours_Å": {"As–H": 1.54, "K–H": 2.87}, "neighbours": {"K": "2 H at 2.87 Å (91° apart) and 4 As (2 at 3.41 and 2 at 3.43 Å)", "As": "1 H at 1.54 Å and 8 K (4 at 3.41 and 4 at 3.43 Å)", "H": "1 As at 1.54 Å and 4 K at 2.87 Å"}, "shortest_distances_of_other_pairs_Å": {"K–K": 3.76}, "lowest_mixture_of_other_formulas": [{"formula": "KAs", "space_group": "P2_12_12_1", "share_of_atoms": 0.5, "formation_energy_eV_per_atom": -0.592, "structure_is_from": "the Materials Project"}, {"formula": "KH", "space_group": "Fm-3m", "share_of_atoms": 0.5, "formation_energy_eV_per_atom": -0.309, "structure_is_from": "the Materials Project"}], "energy_above_that_mixture_meV_per_atom": -31}, "notes_on_the_results": {"notes": ["The relaxed crystal is itself among the listed phases, one from Alexandria.", "No moments survive from a start with parallel spins.", "The band gap is direct, at Γ. The valence bands are as high at the zone-boundary point k = (1, 0, 0), to within 0.01 eV. Here k is in the reciprocal axes of the conventional cell."], "on_the_method": {"known_error": "On compounds with a large volume per atom in our tests, it missed measured formation enthalpies by 0.06 eV per atom and volumes by 1.7% on average. Its competing phases and elements may have used any of our builds. Put on one zero, their energies agreed within 0.13 meV per atom in nine of ten, but about one magnetic run in fifty ended in another state."}}, "run_times": {"relaxation_and_ground_state": ["The learned potential PET-MAD, first guess at the structure, which DFT may not use (8 atoms): 21 s on 4 vCPUs (Intel Xeon).", "r²SCAN+rVV10 single point, 2 runs (8 atoms): 8 s (32 k-points, spin-polarised) and 10 s (150 k-points) on 4 vCPUs (AMD EPYC).", "r²SCAN+rVV10 relaxation (8 atoms, 32 k-points, 4 steps): 9 s on 4 vCPUs (AMD EPYC).", "r²SCAN+rVV10 single point with band energies, 2 runs (8 atoms, 32 k-points): 9 s (bands at 17 k-points) and 14 s (bands at 69 k-points) on 4 vCPUs (AMD EPYC).", "Together these used 4.7 vCPU-minutes."]}}